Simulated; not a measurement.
{"formula": "YAsS", "space_group": "P4/nmm", "property": "plasma frequency and Fermi velocity", "method": {"name": "r²SCAN", "program": "The DFT code and BoltzTraP2 26.3.1", "known_error": "In our tests on 28 metals, its plasma frequencies missed the measured ones by 13% in the median and were mostly too high, most of all in the magnets Fe and FeSn, at 1.7 and 2.6 times the measured."}, "caution": "Some of these results are doubtful; see the notes after them.", "values": {"plasma_frequency_eV": null, "rms_fermi_velocity_1e5_m_per_s": null, "resistivity_times_mean_free_path_1e-16_ohm_m2": null}, "structure": {"origin_choice": 2, "cell": {"a": 3.815, "c": 8.521}, "sites": [["Y", "2c", 0.25, 0.25, 0.2907], ["As", "2a", 0.75, 0.25, 0], ["S", "2c", 0.25, 0.25, 0.6259]], "relaxed_in": "r²SCAN", "starting_structure": "a calculated one from the Alexandria database"}, "ground_state": {"method": "r²SCAN", "program": "dft", "energy_above_hull_meV_per_atom": 18, "magnetic_order": "none"}, "notes_on_the_results": {"notes": ["The sums over the Fermi surface are at 300 K, without spin–orbit coupling. The plasma frequency is Drude's, unscreened. All electrons are taken to have one mean free path λ, which isn't calculated. Correlations that make electrons heavier are left out. The figures below failed a check, so they are only a guide, and aren't given as values.", "The plasma frequency is 5.52 eV in the ab plane and 0.39 along c, with a root mean square of 4.51. The root-mean-square velocity is 12.7 × 10⁵ m/s. On their own k-mesh, these sums have 0.10 states per eV and atom at the Fermi level.", "The resistivity times λ is 22.9 × 10⁻¹⁶ Ω m² in the ab plane and 2300 along c, with a harmonic mean of 34.1. A product of over 999 isn't given as a value, since it is only rough, and the k-mesh's noise can make it far too low.", "These figures aren't settled: between the two densest k-meshes that were used, the lowest, the middle and the highest plasma frequency differ by 0.00, 0.42 and 0.42 eV, and their root mean square by 8%.", "These figures fail our check of the slopes at some points, where the interpolated ones are about 19% too shallow.", "The remaining notes are on the crystal's structure and ground state.", "The crystal lies 18 meV per atom above another structure of this formula, one built by analogy with a form of GdAsS, in space group Pnma."]}, "run_times": {"this_property": ["r²SCAN single point with band energies, 2 runs (6 atoms, 384 k-points): 9 s (bands at 72 k-points) and 10 s (bands at 165 k-points) on 4 vCPUs (Intel Xeon).", "r²SCAN single point with band energies, 18 runs (6 atoms, 384 k-points): from 4 s (bands at 320 k-points) to 33 s (bands at 2,383 k-points) on 16 vCPUs, summing to 4.9 min.", "BoltzTraP2, band interpolation and Boltzmann transport, 5 runs (6 atoms): from 5 s (3 bands, 72 irreducible k-points) to 51 s (4 bands, 2,592 irreducible k-points) on 4 vCPUs (Intel Xeon), summing to 84 s.", "BoltzTraP2, band interpolation and Boltzmann transport, 2 runs (6 atoms, 4 bands): 3.8 min (7,150 irreducible k-points) and 19 min (14,784 irreducible k-points) on 32 vCPUs.", "Together these used 14 vCPU-hours."]}}